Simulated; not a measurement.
{"formula": "Y8Mg", "space_group": "Fmmm", "property": "relaxed structure and formation energy", "method": {"name": "r²SCAN", "program": "dft", "known_error": "On alloys and other crystals with few anions or none in our tests, it missed measured formation enthalpies by 0.05 eV per atom and volumes by 1.5% on average. Its competing phases and elements may have used any of our builds. Put on one zero, their energies agreed within 0.13 meV per atom in nine of ten, but about one magnetic run in fifty ended in another state."}, "notes": ["A learned potential took the relaxation's first steps, and DFT finished it. No distortion of lower symmetry was looked for, except any that an order of spins or orbitals brings, so the crystal may be unstable against one.", "The hull is built from a list of measured and predicted phases of these elements, in the same method. Most of those were relaxed by a learned potential and then loosely by DFT, which in a few left the potential's cell as it was.", "In our tests the cohesive energies of 22 transition metals missed by 0.4 eV per atom on average, and a compound carries its elements' errors in proportion.", "The states at the Fermi level are averaged over about 0.1 eV.", "A label such as Y1 counts that element's sites, in the structure's order.", "The formation energy is relative to hcp Y (ferromagnetic in r²SCAN, unlike the real metal; the moments lower that metal by about 40 meV per Y atom) and hcp Mg.", "Our list of phases has no other structure of this formula, so none was compared.", "r²SCAN can give a metal moments that are too large, or that the real one lacks, and can choose the wrong order."], "structure": {"cell": {"a": 5.146, "b": 14.624, "c": 15.595}, "sites": [["Y", "8h", 0, 0.3335, 0], ["Y", "8i", 0, 0, 0.3313], ["Y", "16m", 0, 0.1682, 0.165], ["Mg", "4a", 0, 0, 0]], "relaxed_in": "r²SCAN", "before_relaxation": {"source": "a calculated one from the Alexandria database", "space_group": "I4/mmm", "cell": {"a": 10.604, "c": 5.042}, "sites": [["Y", "8h", 0.3344, 0.3344, 0], ["Y", "8i", 0.3333, 0, 0], ["Mg", "2a", 0, 0, 0]]}}, "values": {"formation_energy_eV_per_atom": 0.05, "energy_above_hull_meV_per_atom": 75, "cohesive_energy_eV_per_atom": 3.8, "band_gap_eV": 0.0, "states_at_fermi_level_per_eV_per_atom": 0.91, "unenhanced_sommerfeld_coefficient_mJ_per_K2_per_mol_of_atoms": 2.15, "density_g_per_cm3": 4.16, "volume_Å3_per_atom": 32.6, "magnetic_order": "ferrimagnetic", "kind_of_order_is_decided_in_this_method": true, "net_moment_μB_per_formula_unit": 0.01, "dimensions_of_bonding": 3, "is_polar": false, "nearest_neighbours_Å": {"Y–Y": 3.51, "Y–Mg": 3.54}, "neighbours": {"Y1": "10 Y at 3.53 to 3.64 Å and 2 Mg at 3.54 Å [cuboctahedron]", "Y2": "10 Y at 3.56 to 3.61 Å and 2 Mg at 3.68 Å [cuboctahedron]", "Y3": "11 Y at 3.51 to 3.69 Å and 1 Mg at 3.56 Å [cuboctahedron]", "Mg": "12 Y (4 at 3.54, 4 at 3.56 and 4 at 3.68 Å) [cuboctahedron]"}, "lowest_mixture_of_other_formulas": [{"formula": "Y", "share_of_atoms": 0.778}, {"formula": "YMg", "space_group": "Pm-3m", "share_of_atoms": 0.222, "formation_energy_eV_per_atom": -0.112, "structure_is_from": "the Materials Project"}], "energy_above_that_mixture_meV_per_atom": 75}, "notes_on_the_results": {"notes": ["The crystal's relaxation began in space group I4/mmm with 9 atoms in the primitive cell, and didn't keep that symmetry."]}, "run_times": {"relaxation_and_ground_state": ["The learned potential PET-MAD, first guess at the structure, which DFT may not use (9 atoms): 11 s on 4 vCPUs (Intel Xeon).", "r²SCAN single point, 19 runs (9 atoms): from 10 s (160 k-points, light settings) to 2.1 min (160 k-points, spin-polarised, light settings) on 4 vCPUs (AMD EPYC), summing to 19 min.", "r²SCAN single point, 18 runs (spin-polarised): from 10 s (18 atoms, 80 k-points, light settings) to 2.2 min (18 atoms, 96 k-points, light settings) on 16 vCPUs (AMD EPYC), summing to 10 min.", "r²SCAN relaxation, 3 runs (9 atoms, 160 k-points, spin-polarised): from 31 s (5 steps) to 48 s (12 steps) on 16 vCPUs (AMD EPYC), summing to 2.1 min.", "r²SCAN single point (9 atoms, 160 k-points, spin-polarised, light settings): 2.2 min on 16 vCPUs (AMD EPYC).", "r²SCAN single point (9 atoms, 160 k-points, spin-polarised, light settings): 5.5 min on 4 vCPUs (AMD EPYC).", "r²SCAN single point with band energies (9 atoms, 320 k-points, bands at 186 k-points, spin-polarised): 31 s on 16 vCPUs (AMD EPYC).", "Together these used 5.7 vCPU-hours."]}}